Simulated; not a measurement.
{"material": "amorphous SiO₂/largely crystalline HfO₂ with an oxide layer of 75% Th and 25% Mg", "family": "dipole layers between amorphous silica and largely crystalline hafnia", "design": {"dopant": "Th", "codopant": "Mg", "share": 25}, "added_cations_1e14_per_cm2": {"Mg": 1.81, "Th": 5.44}, "method": "Learned potentials made this structure. NEP89 quenched the two films, and PET-MAD relaxed them, and then, with every mass set to 25 u, melted the middle of the stack at 5000 K, held it at 3200 K for 4.5 ps, cooled it to 1400 K in 9 ps and then to 100 K, and relaxed it. r²SCAN at 500 eV (PAW, Γ point, dipole correction) then relaxed it for up to 12 steps, towards 0.12 eV/Å. Atoms tagged 0 stayed where the potentials put them, and those tagged 2 moved as one body. The undoped stacks' and crystalline oxides' values were calculated beforehand in the DFT code, with the same PAW files. A threshold shift is the vacuum step of a blank, which is the same stack with a layer of HfO₂, less this stack's.", "check_against_measurements": "This method missed its check: for six elements, differences between mean shifts were 0.32 V off, where 0.25 was allowed and predicting no change gives 0.44. That supports a large change's direction, and not its size. The other quantities are unchecked. No measured shift was compared for Th.", "limits": "There is no silicon channel, gate metal or fixed charge, and the layer was put at the interface by hand. The potentials have no explicit long-range electrostatics. PET-MAD's energies favour large dipoles more than r²SCAN's do, so it probably exaggerates differences between layers. The slab's free faces can set its gap. The melt's height is fixed by an assumed volume for each oxide, which the added thickness mostly repeats.", "note": "This is one small glass. Its step scatters from glass to glass by 0.6 to 1.2 V, depending on the layer, so only the mean of many is a prediction. A state's shares are as the DFT code divides it among the atoms, and another division would give other shares.", "zero_of_the_shifts": "The blank only adds HfO₂ to HfO₂, which should shift nothing, yet its vacuum step lies 0.26 ± 0.05 V from that of the stack with no layer, for an unknown cause. So the zero of these shifts is unsure by about that much, and those from the blank were mostly more negative than the measured ones.", "threshold_shift_of_all_cells_V": {"mean": -0.426, "standard_error": 0.066, "cells": 126, "mean_from_the_stack_with_no_layer": -0.151}, "r2SCAN": {"vacuum_step_hafnia_less_silica_eV": -0.223, "slab_gap_eV": 4.264, "highest_filled_state_shares": {"O": 0.95, "Si": 0.0, "Hf": 0.05, "Th": 0.0, "Mg": 0.0}, "lowest_empty_state_shares": {"O": 0.59, "Si": 0.1, "Hf": 0.19, "Th": 0.1, "Mg": 0.01}, "threshold_shift_V": -0.662, "largest_force_left_eV_per_angstrom": 0.09, "dopants": {"Mg": {"effective_coordination_number": 4.68, "oxygen_bond_angstrom": 2.082, "share_of_its_oxygens_on_Si": 0.5, "share_of_its_oxygens_on_Hf": 0.3}, "Th": {"effective_coordination_number": 5.59, "oxygen_bond_angstrom": 2.32, "share_of_its_oxygens_on_Si": 0.16, "share_of_its_oxygens_on_Hf": 0.76}}, "Si_O_Si_bridges": 44, "oxygens_on_one_Si": 8, "O_O_bonds": 0}, "structure_from_the_learned_potentials": {"cell_angstrom": [10.5, 10.5, 29.0], "elements": "O Si O O O O Si O O O Si O O Si O O Si Si Si O O Si O O O Si Si O Si O O O Si O O Si Si O O Si O Si O Si O O O O Si Si O O Si O O Si O O Si O O O O O O O Si O O O Si O O O Hf O O O O O Hf O O Hf O O Hf O O O Hf O O O Hf O O O Hf O Hf O O O O O O O O O O O Hf O O Hf Hf Hf O O Hf O O Hf Hf Hf Hf Hf Hf Hf O O O Hf Hf Hf O O O O O O Hf O O O Th Mg O O Mg O O Th Th O O O Th Th O O Th O O O", "tags": "0100100010110011011101001011001101001001100010000001001000010111011011111122122211121122122121122121112221121222221121222221212221111111211112121111111111111111111111", "positions_angstrom": [[7.891, 5.193, 6.272], [9.354, 2.128, 10.506], [6.822, 0.282, 8.002], [1.609, 0.13, 7.953], [1.979, 1.551, 10.188], [0.536, 1.276, 5.831], [8.693, 3.921, 6.937], [8.406, 7.182, 7.974], [3.344, 8.944, 11.63], [0.491, 7.145, 7.866], [10.248, 4.685, 9.406], [7.867, 1.964, 9.798], [2.058, 3.404, 5.323], [9.74, 7.282, 8.912], [9.765, 6.1, 10.001], [6.911, 8.774, 9.931], [4.563, 2.6, 8.211], [2.379, 7.642, 11.366], [3.212, 2.205, 10.946], [7.579, 4.24, 13.328], [5.439, 8.671, 7.706], [10.082, 8.9, 11.48], [3.94, 5.146, 5.184], [1.858, 6.798, 5.593], [1.324, 5.006, 8.92], [4.308, 0.776, 5.882], [3.822, 4.995, 11.44], [0.866, 7.873, 11.934], [6.03, 9.64, 8.856], [7.02, 7.79, 5.8], [5.929, 9.768, 12.086], [4.022, 1.074, 11.846], [7.302, 1.797, 8.268], [9.934, 8.626, 9.834], [4.41, 7.724, 5.438], [0.564, 7.515, 6.27], [6.978, 8.529, 11.568], [9.622, 7.086, 5.642], [4.414, 2.258, 5.134], [1.23, 1.888, 16.1], [8.536, 8.581, 12.013], [1.221, 1.483, 8.755], [6.127, 2.892, 8.309], [3.434, 6.524, 5.92], [5.239, 4.694, 12.152], [3.928, 3.719, 7.256], [5.436, 10.142, 5.525], [4.317, 1.161, 7.474], [8.194, 6.815, 6.393], [3.628, 3.622, 5.668], [8.135, 2.38, 6.984], [6.735, 7.516, 14.985], [0.884, 2.815, 6.252], [3.536, 6.479, 7.53], [10.193, 1.339, 9.31], [1.424, 10.497, 6.331], [8.848, 4.271, 8.497], [2.868, 0.084, 5.594], [5.616, 8.594, 6.089], [10.209, 3.55, 10.532], [0.703, 9.109, 6.012], [3.047, 6.305, 12.073], [2.962, 3.579, 11.786], [4.801, 10.213, 9.764], [10.112, 3.799, 6.163], [4.215, 2.612, 9.769], [2.69, 6.006, 8.9], [1.507, 2.741, 7.768], [3.796, 5.231, 9.829], [7.667, 5.265, 15.66], [4.485, 10.049, 11.352], [2.35, 7.351, 9.766], [6.665, 5.98, 20.195], [6.639, 0.762, 20.231], [10.11, 0.589, 22.337], [8.362, 9.973, 22.05], [8.693, 3.459, 18.011], [6.61, 9.651, 23.862], [8.361, 7.249, 21.858], [8.358, 2.0, 21.85], [6.378, 5.883, 13.728], [9.533, 6.749, 14.508], [4.695, 2.749, 14.216], [4.859, 8.504, 23.439], [9.97, 6.07, 20.129], [10.0, 3.327, 20.077], [1.359, 8.505, 23.443], [1.359, 4.727, 22.052], [10.234, 8.248, 16.702], [4.859, 9.974, 22.047], [8.359, 3.25, 23.436], [4.365, 3.354, 18.16], [8.36, 4.724, 22.05], [8.086, 0.775, 18.03], [8.383, 2.124, 19.679], [3.111, 1.958, 23.806], [3.114, 7.209, 23.815], [9.307, 0.043, 15.644], [6.61, 5.838, 22.341], [1.366, 5.14, 14.242], [7.359, 0.54, 15.892], [10.111, 0.81, 20.084], [4.857, 4.726, 22.051], [6.606, 7.21, 23.81], [6.609, 1.958, 23.804], [3.388, 5.947, 19.984], [5.516, 10.209, 15.727], [4.856, 7.251, 21.855], [4.707, 5.688, 14.792], [4.857, 2.0, 21.85], [10.106, 1.957, 23.809], [1.359, 9.975, 22.05], [3.109, 0.589, 22.335], [1.356, 7.253, 21.86], [5.059, 0.737, 18.238], [9.757, 10.049, 17.58], [8.361, 8.503, 23.441], [8.395, 7.33, 19.807], [3.108, 9.651, 23.863], [1.356, 2.002, 21.853], [4.858, 3.25, 23.436], [10.111, 9.65, 23.866], [10.107, 7.208, 23.818], [3.154, 5.024, 18.221], [10.109, 5.84, 22.344], [1.119, 2.097, 19.707], [1.358, 3.253, 23.438], [6.611, 0.587, 22.335], [3.108, 5.841, 22.343], [10.085, 4.803, 18.579], [5.092, 6.007, 17.916], [1.509, 3.986, 18.773], [6.657, 8.498, 20.076], [8.419, 7.212, 16.145], [4.942, 2.038, 19.712], [5.096, 7.113, 19.717], [6.609, 4.399, 23.864], [8.285, 6.277, 18.025], [4.866, 8.588, 18.306], [2.685, 6.366, 16.85], [7.53, 1.151, 14.009], [10.109, 4.398, 23.866], [6.505, 9.85, 18.663], [3.107, 4.399, 23.866], [6.517, 2.331, 16.342], [7.576, 9.028, 17.052], [6.407, 2.491, 12.74], [3.194, 4.294, 14.521], [3.008, 1.378, 20.08], [6.375, 7.179, 12.183], [9.585, 0.808, 13.596], [3.029, 8.35, 14.936], [2.345, 3.143, 16.147], [9.759, 4.44, 14.614], [4.713, 7.803, 16.094], [0.073, 2.296, 15.007], [2.185, 0.64, 15.728], [6.632, 3.211, 19.59], [1.231, 7.201, 15.255], [4.225, 1.563, 16.137], [0.619, 1.405, 17.627], [9.232, 8.953, 19.158], [6.671, 4.323, 17.546], [10.447, 10.276, 12.159], [10.4, 5.296, 16.617], [8.934, 1.984, 12.048]]}, "structure_after_r2SCAN": {"cell_angstrom": [10.5, 10.5, 29.0], "elements": "O Si O O O O Si O O O Si O O Si O O Si Si Si O O Si O O O Si Si O Si O O O Si O O Si Si O O Si O Si O Si O O O O Si Si O O Si O O Si O O Si O O O O O O O Si O O O Si O O O Hf O O O O O Hf O O Hf O O Hf O O O Hf O O O Hf O O O Hf O Hf O O O O O O O O O O O Hf O O Hf Hf Hf O O Hf O O Hf Hf Hf Hf Hf Hf Hf O O O Hf Hf Hf O O O O O O Hf O O O Th Mg O O Mg O O Th Th O O O Th Th O O Th O O O", "tags": "0100100010110011011101001011001101001001100010000001001000010111011011111122122211121122122121122121112221121222221121222221212221111111211112121111111111111111111111", "positions_angstrom": [[7.891, 5.193, 6.272], [9.407, 2.118, 10.449], [6.822, 0.282, 8.002], [1.609, 0.13, 7.953], [1.923, 1.539, 10.203], [0.536, 1.276, 5.831], [8.693, 3.921, 6.937], [8.406, 7.182, 7.974], [3.304, 8.841, 11.569], [0.491, 7.145, 7.866], [10.238, 4.692, 9.374], [7.871, 1.967, 9.809], [2.058, 3.404, 5.323], [9.74, 7.282, 8.912], [9.764, 6.094, 9.997], [7.004, 8.839, 9.869], [4.563, 2.6, 8.211], [2.375, 7.529, 11.333], [3.201, 2.104, 10.951], [7.621, 4.04, 12.828], [5.439, 8.671, 7.706], [10.113, 8.8, 11.461], [3.94, 5.146, 5.184], [1.858, 6.798, 5.593], [1.27, 4.996, 8.809], [4.308, 0.776, 5.882], [3.828, 4.885, 11.284], [0.854, 7.697, 11.917], [6.03, 9.64, 8.856], [7.02, 7.79, 5.8], [5.889, 9.603, 12.035], [3.958, 0.929, 11.812], [7.302, 1.797, 8.268], [9.962, 8.607, 9.818], [4.41, 7.724, 5.438], [0.564, 7.515, 6.27], [7.006, 8.446, 11.474], [9.622, 7.086, 5.642], [4.414, 2.258, 5.134], [1.243, 1.677, 15.655], [8.547, 8.573, 11.985], [1.221, 1.483, 8.755], [6.127, 2.892, 8.309], [3.434, 6.524, 5.92], [5.292, 4.531, 11.803], [3.928, 3.719, 7.256], [5.436, 10.142, 5.525], [4.317, 1.161, 7.474], [8.194, 6.815, 6.393], [3.628, 3.622, 5.668], [8.135, 2.38, 6.984], [6.711, 7.279, 14.529], [0.884, 2.815, 6.252], [3.536, 6.479, 7.53], [10.167, 1.346, 9.213], [1.424, 10.497, 6.331], [8.848, 4.271, 8.497], [2.868, 0.084, 5.594], [5.616, 8.594, 6.089], [10.247, 3.546, 10.482], [0.703, 9.109, 6.012], [3.099, 6.191, 11.954], [2.954, 3.503, 11.762], [4.787, 10.164, 9.752], [10.112, 3.799, 6.163], [4.213, 2.497, 9.768], [2.639, 5.968, 8.838], [1.507, 2.741, 7.768], [3.714, 5.09, 9.688], [7.586, 4.99, 15.158], [4.45, 9.92, 11.326], [2.325, 7.287, 9.731], [6.579, 5.596, 19.647], [6.566, 0.411, 19.721], [10.039, 0.2, 21.8], [8.291, 9.584, 21.513], [8.648, 3.13, 17.509], [6.539, 9.262, 23.324], [8.29, 6.861, 21.321], [8.287, 1.611, 21.313], [6.392, 5.633, 13.349], [9.476, 6.499, 14.041], [4.759, 2.581, 13.834], [4.788, 8.115, 22.902], [9.9, 5.724, 19.606], [9.948, 2.982, 19.593], [1.288, 8.116, 22.905], [1.287, 4.338, 21.515], [10.172, 7.997, 16.293], [4.788, 9.585, 21.51], [8.288, 2.862, 22.899], [4.331, 3.027, 17.648], [8.289, 4.336, 21.513], [8.037, 0.43, 17.567], [8.326, 1.805, 19.168], [3.04, 1.569, 23.269], [3.043, 6.821, 23.278], [9.302, -0.222, 15.316], [6.538, 5.45, 21.804], [1.312, 4.901, 13.792], [7.327, 0.2, 15.486], [10.082, 0.439, 19.445], [4.786, 4.337, 21.514], [6.535, 6.822, 23.272], [6.537, 1.57, 23.267], [3.307, 5.558, 19.455], [5.452, 9.95, 15.185], [4.784, 6.862, 21.318], [4.686, 5.446, 14.361], [4.786, 1.611, 21.313], [10.035, 1.568, 23.272], [1.288, 9.586, 21.512], [3.038, 0.2, 21.798], [1.285, 6.864, 21.323], [5.001, 0.382, 17.728], [9.774, 9.804, 17.251], [8.29, 8.114, 22.904], [8.299, 6.957, 19.298], [3.037, 9.262, 23.325], [1.285, 1.613, 21.315], [4.787, 2.862, 22.899], [10.04, 9.261, 23.328], [10.036, 6.819, 23.281], [3.089, 4.687, 17.664], [10.038, 5.452, 21.807], [1.083, 1.801, 19.194], [1.286, 2.864, 22.901], [6.54, 0.199, 21.797], [3.037, 5.452, 21.806], [10.039, 4.472, 18.058], [5.018, 5.685, 17.381], [1.452, 3.669, 18.263], [6.559, 8.11, 19.602], [8.384, 6.946, 15.707], [4.885, 1.694, 19.184], [5.0, 6.745, 19.198], [6.537, 4.01, 23.327], [8.216, 5.935, 17.522], [4.758, 8.264, 17.849], [2.613, 6.109, 16.38], [7.554, 0.879, 13.635], [10.038, 4.009, 23.329], [6.437, 9.479, 18.214], [3.036, 4.01, 23.329], [6.484, 1.994, 15.923], [7.417, 8.688, 16.567], [6.464, 2.264, 12.411], [3.15, 4.057, 14.087], [2.955, 1.042, 19.549], [6.435, 7.005, 11.823], [9.653, 0.618, 13.457], [2.98, 8.083, 14.454], [2.358, 2.931, 15.706], [9.718, 4.186, 14.072], [4.669, 7.546, 15.613], [0.048, 2.088, 14.63], [2.165, 0.446, 15.177], [6.582, 2.857, 19.074], [1.157, 6.949, 14.825], [4.223, 1.273, 15.655], [0.668, 1.145, 17.155], [9.055, 8.622, 18.682], [6.63, 4.033, 17.072], [10.601, 10.155, 12.069], [10.327, 5.049, 16.126], [9.138, 1.912, 11.988]]}, "run_times": ["melt and quench of 2 cells with the learned potential PET-MAD, 64 runs (166 atoms): 3,061 to 6,061 s each on 4 vCPUs (AMD EPYC, Intel Xeon).", "r²SCAN relaxation, 127 runs (166 atoms): 162 to 914 s each on 16 vCPUs (AMD EPYC, Intel Xeon).", "HSE06 single point, 4 runs (166 atoms): 492 to 948 s each on 16 vCPUs (AMD EPYC, Intel Xeon)."]}